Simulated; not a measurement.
{"formula": "La2SiO4(CN2)", "space_group": "P-1", "property": "Seebeck coefficient against doping and temperature", "of": {"carriers": "electrons"}, "method": {"name": "Boltzmann equation at a constant relaxation time, on HSE06's bands with spin–orbit coupling, as our own script fitted them to its levels and r²SCAN's", "program": "The DFT code and BoltzTraP2 26.3.1", "known_error": "In our only tests with gaps over 1 eV in r²SCAN, on three oxides and TiCoSb, whose gaps reach 2.2 eV, it fell short of all 14 measured coefficients, typically by a third."}, "notes": ["BoltzTraP2 interpolated the bands from 431 k-points that symmetry leaves distinct, and misses further points near the edges by about 1 meV.", "Each mass is that of one parabolic band with as many electrons and the same conductivity or Seebeck coefficient.", "The values without an axis are for grains of all orientations side by side. In so low a symmetry the axes are the conductivity's principal ones, which are found anew at each doping and temperature.", "While one sign of carrier conducts, the coefficient depends on how the relaxation time changes with energy, and not on its length. The second set of values has scattering in proportion to the density of states, which in doped crystals missed measurements by more, nearly always falling short, and sometimes had the wrong sign.", "The highest power factor is sought among the dopings of 10¹⁷ to 10²¹ per cm³ that give the coefficient the carriers' own sign, and leave the Fermi level within 0.5 eV of the gap.", "Doping only moves the Fermi level in the static crystal's bands, which is crude at 10²¹ per cm³. Phonon drag and polarons are left out, and whether the crystal can be so doped or so heated isn't calculated.", "The remaining notes are on the crystal's structure and ground state.", "The gap in r²SCAN is typically 20 to 30% too narrow, by our tests."], "structure": {"cell": {"a": 6.55, "b": 6.817, "c": 6.833, "alpha": 86.99, "beta": 73.47, "gamma": 74.4}, "sites": [["La", "2i", 0.0471, 0.1785, 0.2148], ["La", "2i", 0.4376, 0.2658, 0.6721], ["Si", "2i", 0.4545, 0.7999, 0.8133], ["C", "2i", 0.0618, 0.6799, 0.3047], ["O", "2i", 0.2251, 0.9816, 0.8882], ["O", "2i", 0.3687, 0.1101, 0.3669], ["O", "2i", 0.3856, 0.6348, 0.697], ["O", "2i", 0.4158, 0.2734, 0.0182], ["N", "2i", 0.0228, 0.4325, 0.7601], ["N", "2i", 0.1382, 0.7988, 0.373]], "relaxed_in": "r²SCAN", "starting_structure": "a calculated one from the Open Quantum Materials Database"}, "values": {"net_doping_per_cm3": [1e+18, 1e+19, 1e+20, 1e+21], "seebeck_coefficient_microvolt_per_K": {"300 K": [-639, -441, -243, -63], "600 K": [-698, -500, -301, -106], "900 K": [-729, -530, -332, -133]}, "seebeck_coefficient_with_scattering_by_density_of_states_microvolt_per_K": {"300 K": [-622, -424, -227, -32], "600 K": [-670, -471, -272, -68], "900 K": [-696, -498, -298, -96]}, "seebeck_coefficient_by_axis_microvolt_per_K": {"best conducting": {"300 K": [-647, -449, -250, -68], "600 K": [-705, -506, -308, -111], "900 K": [-734, -535, -336, -137]}, "second": {"300 K": [-629, -430, -232, -50], "600 K": [-684, -486, -287, -93], "900 K": [-718, -520, -322, -126]}, "third": {"300 K": [-635, -437, -240, -64], "600 K": [-698, -500, -301, -107], "900 K": [-729, -530, -332, -133]}}, "conductivity_over_relaxation_time_1e18_per_ohm_m_s": {"300 K": [0.014, 0.14, 1.4, 15], "600 K": [0.014, 0.14, 1.4, 13], "900 K": [0.012, 0.12, 1.2, 11]}, "conductivity_over_relaxation_time_by_axis_1e18_per_ohm_m_s": {"best conducting": {"300 K": [0.022, 0.22, 2.2, 26], "600 K": [0.023, 0.23, 2.3, 23], "900 K": [0.021, 0.21, 2.1, 19]}, "second": {"300 K": [0.013, 0.13, 1.3, 11], "600 K": [0.012, 0.12, 1.2, 9.6], "900 K": [0.0097, 0.097, 0.95, 7.8]}, "third": {"300 K": [0.0079, 0.079, 0.8, 8.2], "600 K": [0.0078, 0.078, 0.78, 7.2], "900 K": [0.0068, 0.068, 0.68, 5.9]}}, "fermi_level_above_the_conduction_band_bottom_eV": {"300 K": [-0.13, -0.07, -0.01, 0.12], "600 K": [-0.31, -0.19, -0.06, 0.11], "900 K": [-0.51, -0.33, -0.14, 0.07]}, "conductivity_mass_in_electron_masses": {"300 K": [2.0, 2.0, 2.0, 1.9], "600 K": [2.0, 2.0, 2.0, 2.1], "900 K": [2.3, 2.3, 2.3, 2.6]}, "seebeck_mass_in_electron_masses": {"300 K": [3.1, 3.1, 3.0, 2.1], "600 K": [2.4, 2.4, 2.4, 1.9], "900 K": [2.1, 2.1, 2.0, 1.7]}, "highest_power_factor_over_relaxation_time_1e10_W_per_m_K2_s": {"300 K": 10, "600 K": 19, "900 K": 22}, "doping_at_that_power_factor_per_cm3": {"300 K": 3e+20, "600 K": 4e+20, "900 K": 5e+20}, "seebeck_coefficient_at_that_power_factor_microvolt_per_K": {"300 K": -158, "600 K": -176, "900 K": -186}, "gap_of_these_bands_eV": 5.19}, "ground_state": {"method": "r²SCAN", "program": "dft", "energy_above_hull_meV_per_atom": 0, "magnetic_order": "none"}, "notes_on_the_results": {"notes": ["The bands are r²SCAN's, corrected by a fit to HSE06's own levels at 62 k-points. Near the edges the fit misses a point that is left out of it by about 21 meV, on average.", "The bands have a gap of 5.19 eV, against a gap of 4.11 eV in r²SCAN with spin–orbit coupling. HSE06 places f bands only roughly, so these results would be unreliable if the narrow f bands of La lay near a band edge, which this calculation doesn't tell.", "Within 0.3 eV of their bottom, the conduction bands have minima at the zone-boundary point k = (0.5, 0.5, 0.5) (one valley). Here k is in the reciprocal axes of the conventional cell. Near the conduction band's bottom the fit misses one of HSE06's own levels by 31 meV, so a valley there may be only the fit's, and the electrons' masses and coefficients may be well off. Valleys with a barrier of under 15 meV between them count as one."]}, "run_times": {"this_property": ["r²SCAN+SOC single point with band energies, 8 runs (20 atoms, 36 k-points): from 17 s (bands at 8 k-points) to 56 s (bands at 49 k-points) on 16 vCPUs, summing to 4.6 min.", "Gaussian-process model of a hybrid's correction to the bands, 5 runs: 2 to 4 s each on 4 vCPUs, summing to 14 s.", "HSE06+SOC single point with band energies, 4 runs (20 atoms, 12 k-points, light settings): from 79 s to 3.9 min (both of those: bands at 12 k-points) on 16 vCPUs, summing to 9.0 min.", "BoltzTraP2, band interpolation and Boltzmann transport (20 atoms, 12 bands, 431 irreducible k-points): 6 s on 4 vCPUs (Intel Xeon).", "BoltzTraP2, band interpolation and search for valleys (20 atoms, 12 bands, 431 irreducible k-points): 4 s on 4 vCPUs (Intel Xeon).", "Together these used 3.7 vCPU-hours."]}}